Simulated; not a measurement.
{"formula": "Zn2TaN3", "space_group": "Cmc2_1", "property": "point defect", "of": {"defect": "N vacancy", "site": ["N", "8b", 0.1596, 0.1699, 0.3776]}, "method": {"name": "r²SCAN supercell at one k-point, searched from several starting structures in PBEsol, corrected for its size, and set against HSE06's band edges", "program": "VASP 6.6.1, with our DFT code for the band edges and the permittivity, and pydefect 0.10.1 for the correction", "known_error": "Seven anion vacancies' levels were 0.6 eV from measured ones on average; formation energies were 0.5 eV off for Schottky and Frenkel pairs, nearly all in halides, and a like calculation of neutral oxygen vacancies was 0.8 eV off."}, "notes": ["The remaining notes are on the crystal's structure and ground state.", "The gap in r²SCAN is typically 20 to 30% too narrow, by our tests."], "caution": "Some of these results are doubtful; see the notes after them.", "values": {"host_band_gap_eV": 3.5, "stable_charges": [3, 2, 1, 0, -1, -2], "transition_levels": [{"charges": "+3/+2", "above_valence_band_eV": 0.19, "below_conduction_band_eV": 3.31}, {"charges": "+2/+1", "above_valence_band_eV": 0.73, "below_conduction_band_eV": 2.76}, {"charges": "+1/0", "above_valence_band_eV": 2.49, "below_conduction_band_eV": 1.01}, {"charges": "0/-1", "above_valence_band_eV": 2.95, "below_conduction_band_eV": 0.54}, {"charges": "-1/-2", "above_valence_band_eV": 3.29, "below_conduction_band_eV": 0.21}], "formation_energy_with_fermi_level_at_valence_band_top_eV": {"+3": -0.6, "+2": -0.42, "+1": 0.32, "0": 2.81, "-1": 5.76, "-2": 9.05, "-3": 12.87}, "formation_energy_with_fermi_level_in_mid_gap_eV": 2.06, "growth_for_these_energies": {"chemical_potentials_from_elements_at_0_K_eV": {"N": -0.55}, "in_equilibrium_with": ["elemental Zn", "solid Ta₃N₅ from the Materials Project"]}, "unpaired_electrons": {"+3": 0, "+2": 1, "+1": 0, "0": 1, "-1": 0, "-2": 1}, "capture_of_a_carrier": {"charge_before": 0, "captures": "hole", "zero_phonon_line_eV": 2.49, "relaxation_energy_eV": 0.41, "mean_phonon_energy_meV": 61, "huang_rhys_factor": 6.8, "classical_barrier_to_nonradiative_capture_eV": 2.61, "emission_peak_if_radiative_eV": 2.08, "emission_width_at_300_K_eV": 0.41}}, "structure": {"cell": {"a": 9.798, "b": 5.733, "c": 5.376}, "sites": [["Zn", "8b", 0.1721, 0.1616, 0], ["Ta", "4a", 0, 0.3298, 0.4902], ["N", "4a", 0, 0.3462, 0.8588], ["N", "8b", 0.1596, 0.1699, 0.3776]], "relaxed_in": "r²SCAN", "starting_structure": "a calculated one from the Materials Project"}, "ground_state": {"method": "r²SCAN", "program": "our DFT code", "energy_above_hull_meV_per_atom": 0, "magnetic_order": "none"}, "notes_on_the_results": {"notes": ["Charges from +3 to −3 were calculated, in a supercell of 72 atoms whose images lie 9.8 Å apart. There, at one mean-value k-point, away from Γ, VASP relaxed 18 defect structures with PBEsol, and then, with r²SCAN, the best at each charge that the defect held. A relaxation stops, often at its first step in the second functional, once it is predicted to gain under 4 meV more in the first or 8 meV in the second, and that gain is counted. One that runs out of steps may have up to 50 meV left. The size correction (after Kumagai and Oba) uses a static permittivity of 11.3 to 12.6 by axis. Of two sites it is on the one that is lowest at a charge of +3, by 1.52 eV in PBEsol. Its other charges were started only there, and on another site its levels may differ.", "Aligned by the mean electrostatic potential, HSE06's valence-band top lies 0.60 eV below r²SCAN's, and its conduction-band bottom 0.25 eV above r²SCAN's, whose gap is 2.65 eV with the supercell's settings. These values leave out spin–orbit coupling, which narrows the ground state's gap by 0.04 eV. Unless it is said below, a deep level stays put while those edges move, so its depth changes by that edge's shift.", "At a charge of +3, its nearest Ta (at first 1.91 Å away) moves about 0.1 Å inwards, and its 3 nearest Zn (at first 2.02 Å away) move about 0.45 Å outwards. At a charge of +2, with one unpaired electron and 49% of the atoms' spin on one Ta, its nearest Ta (at first 1.91 Å away) moves about 0.1 Å inwards, and its 3 nearest Zn (at first 2.02 Å away) move about 0.3 Å outwards. At a charge of +1, its nearest Ta (at first 1.91 Å away) moves about 0.1 Å inwards, and its 3 nearest Zn (at first 2.02 Å away) move about 0.05 Å inwards. At a charge of 0, with one unpaired electron and 46% of the atoms' spin on one Ta, its nearest Ta (at first 1.91 Å away) moves about 0.1 Å inwards, and its 3 nearest Zn (at first 2.02 Å away) move about 0.15 Å inwards. At a charge of −1, its nearest Ta (at first 1.91 Å away) moves about 0.15 Å inwards, and its 3 nearest Zn (at first 2.02 Å away) move about 0.2 Å inwards.", "By these energies the crystal can't form from N₂ at 1000 K and 1 bar (−1.03 eV for N), so the growth that needs the least of that gas is taken, whether or not it is the best.", "At a charge of 0 the defect can capture a hole from the valence-band top, which frees 2.49 eV. The atoms then move, by 2.1 amu^½ Å in mass-weighted distance, and give 0.41 eV to phonons, so the emission peaks at 2.08 eV. Of that relaxation, 0.14 eV is the correction for the cell's size, mostly for the ions' polarisation beyond it. The motion and its forces are only those within the cell. By the forces that set off that motion, the phonons' mean energy is 61 meV, and so the Huang–Rhys factor is 6.8. That makes the band 0.37 eV wide at half its height in the cold, and 0.41 eV at 300 K. The two states' parabolas cross 2.6 eV up, which is the classical barrier to capture without light. Any error in HSE06's gap passes into these energies. Stiff modes rule the phonons' mean energy, so the Huang–Rhys factor is a lower bound. In our tests in GaN, this method's emission peaks were 0.15 to 0.9 eV too low.", "That near the valence-band top, and at so high a charge, (+3/+2) may not lie in the gap at all, given the error of the correction for the cell's size. That near the conduction-band bottom, and at so high a charge, (−1/−2) may not lie in the gap at all, given the error of the correction for the cell's size.", "With the Fermi level less than 0.21 eV above the valence-band top its energy is below zero, so it would form until it had pushed the Fermi level back.", "At a charge of −3, where it isn't stable, the last carriers may be the band's own, which only so small a cell holds near the defect. The level (+3/+2) lies inside r²SCAN's own valence band, and would leave the gap if it moved with that edge to HSE06's. The level (−1/−2) lies inside r²SCAN's own conduction band, and would leave the gap if it moved with that edge to HSE06's. Its structure at a charge of −2 isn't described here, and may differ by bonds that are broken or made. HSE06 often makes so wide a gap too narrow, by a few tenths of an eV or, in the widest, by over 2 eV, so levels may lie further from one edge or both than is given, and one just inside the true gap may be missed. The edges' error also passes into the formation energies of charged states, and of those with a shallow or localised carrier."]}, "run_times": {"this_property": ["Our DFT code, r²SCAN single point (12 atoms, 72 k-points): 10 s on 4 vCPUs (AMD EPYC).", "Our DFT code, HSE06 single point with band energies (12 atoms, 64 k-points, bands at 2 k-points): 38 s on 16 vCPUs (AMD EPYC).", "Our DFT code, r²SCAN single point with band energies (12 atoms, 126 k-points, bands at 4 k-points): 13 s on 4 vCPUs (AMD EPYC).", "Our DFT code, r²SCAN DFPT Γ-point phonons, permittivity and Born charges with their ground state (12 atoms, 90 k-points, further k-points of its own for the field's response): 39 s on 16 vCPUs (Intel Xeon).", "pydefect, finite-size charge corrections, 23 runs: 2 to 3 s each on 4 vCPUs (AMD EPYC), summing to 58 s.", "Its runs, timed or not, include those on the perfect crystal, and any on an element, but not those behind its hull of competing phases."]}}